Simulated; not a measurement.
{"formula": "TbZn3As3", "space_group": "P6_3/mmc", "property": "relaxed structure and formation energy", "method": {"name": "r²SCAN", "program": "our DFT code", "known_error": "On compounds of trivalent lanthanides with 4f in the core in our tests, it missed measured volumes by 1.5% and five formation enthalpies by 0.1 eV per atom on average. Its competing phases and elements may have used any of our builds. Put on one zero, their energies agreed within 0.13 meV per atom in nine of ten, but about one magnetic run in fifty ended in another state."}, "notes": ["A learned potential took the relaxation's first steps, and DFT finished it. No distortion of lower symmetry was looked for, except any that an order of spins or orbitals brings, so the crystal may be unstable against one.", "The hull is built from a list of measured and predicted phases of these elements, in the same method. Most of those were relaxed by a learned potential and then loosely by DFT, which in a few left the potential's cell as it was.", "A label such as Zn1 counts that element's sites, in the structure's order.", "Tb is calculated as trivalent, with its 4f electrons held in the core, so their moment and levels are left out. Its PAW file is pslibrary's, regenerated with an added f projector that was set by agreement with VASP.", "Holding 4f in the core leaves false steps in formation energy from one lanthanide to the next. The energy above the hull mostly cancels these steps. A frozen 4f shell overstates the lanthanides' contraction. In our r²SCAN tests against measured cells, insulators' volumes were typically 2% too large with Pr or Nd and 1 to 2% too small with Dy to Tm, against 0.5% too large with Y, La or Lu."], "caution": "Some of these results are doubtful; see the notes after them.", "structure": {"cell": {"a": 4.113, "c": 20.399}, "sites": [["Tb", "2a", 0, 0, 0], ["Zn", "2c", "1/3", "2/3", 0.25], ["Zn", "4f", "1/3", "2/3", 0.6282], ["As", "2d", "1/3", "2/3", 0.75], ["As", "4f", "1/3", "2/3", 0.0842]], "relaxed_in": "r²SCAN", "before_relaxation": {"source": "a calculated one, made by putting other elements into a structure from the Materials Project or the Crystallography Open Database and relaxing it with the learned potential PET-OMat", "space_group": "P6_3/mmc", "cell": {"a": 4.164, "c": 20.535}, "sites": [["Tb", "2a", 0, 0, 0], ["Zn", "2c", "1/3", "2/3", 0.25], ["Zn", "4f", "1/3", "2/3", 0.6269], ["As", "2d", "1/3", "2/3", 0.75], ["As", "4f", "1/3", "2/3", 0.0833]]}}, "values": {"formation_energy_eV_per_atom": -0.685, "energy_above_hull_meV_per_atom": 0, "band_gap_eV": 0.36, "gap_is_direct": false, "least_direct_gap_eV": 0.93, "density_g_per_cm3": 6.44, "volume_Å3_per_atom": 21.35, "magnetic_order_without_4f_moments": "none", "dimensions_of_bonding": 3, "is_polar": false, "nearest_neighbours_Å": {"Zn–As": 2.37, "Tb–As": 2.93}, "neighbours": {"Tb": "6 As at 2.93 Å [TbAs₆ octahedron]", "Zn1": "3 As at 2.37 Å [ZnAs₃ trigonal plane]", "Zn2": "4 As (1 at 2.48 and 3 at 2.54 Å) [ZnAs₄ tetrahedron]", "As1": "5 Zn (3 at 2.37 and 2 at 2.48 Å)", "As2": "3 Zn at 2.54 Å and 3 Tb at 2.93 Å"}, "shortest_distances_of_other_pairs_Å": {"Zn–Zn": 3.44, "Tb–Zn": 3.53}, "lowest_mixture_of_other_formulas": [{"formula": "Zn3As2", "space_group": "I4_1/acd", "share_of_atoms": 0.714, "formation_energy_eV_per_atom": -0.221, "structure_is_from": "the Materials Project"}, {"formula": "TbAs", "space_group": "Fm-3m", "share_of_atoms": 0.286, "formation_energy_eV_per_atom": -1.825, "structure_is_from": "the Materials Project"}], "energy_above_that_mixture_meV_per_atom": -6}, "notes_on_the_results": {"notes": ["With a gap as narrow as this crystal's, r²SCAN can put the wrong valley lowest, as it does in Ge.", "Through its 6 As, Tb shares edges with 6 Tb and 6 Zn, and corners with 6 Zn. Through its 3 As, Zn1 shares corners with 12 Zn (Zn–As–Zn 90 to 120°). Through its 4 As, Zn2 shares edges with 3 Tb, and corners with 3 Tb and 10 Zn (Zn–As–Zn 90 to 180°).", "The formation energy is relative to hcp Tb (taken without spin, though weak 5d moments would lower that metal by about 20 meV per atom in r²SCAN with 4f frozen), hcp Zn and black As (not its usual form).", "Another structure of this formula, one built by analogy with a form of NdZn₃As₃, in space group Pm, lies 1 meV per atom below the crystal, which counts as a tie, and has nearly the same volume.", "The relaxed crystal is itself among the listed phases, one built by analogy with a form of TbZn₃P₃.", "No moments survive from a start with parallel spins.", "The band gap is indirect, from Γ to M. The least direct gap lies at Γ.", "In r²SCAN, a gap as narrow as this crystal's is often half the real one, or less."]}, "run_times": {"relaxation_and_ground_state": ["The learned potential PET-OMat, first guess at the structure, which DFT may not use (14 atoms): 9 s on 4 vCPUs (AMD EPYC).", "Our DFT code, r²SCAN single point, 5 runs (14 atoms): from 13 s (72 k-points, light settings) to 48 s (72 k-points, spin-polarised) on 4 vCPUs (Intel Xeon), summing to 2.1 min.", "Our DFT code, r²SCAN relaxation (14 atoms, 98 k-points, 6 steps): 14 s on 16 vCPUs (Intel Xeon).", "Our DFT code, r²SCAN single point with band energies (14 atoms, 128 k-points, bands at 67 k-points): 13 s on 16 vCPUs (Intel Xeon).", "Our DFT code, r²SCAN single point with band energies (14 atoms, 128 k-points, bands at 18 k-points): 25 s on 4 vCPUs (Intel Xeon).", "Together these used 18 vCPU-minutes."]}}